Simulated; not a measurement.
{"step": "CH3C(O)2CHC(CH3)O* → acac* + O*", "abbreviations": {"acac": "acetylacetonate, C5H7O2"}, "face": "Pt(111)", "about": "Part of a network of reactions for the thermal atomic layer deposition of Pt on itself. The slab was cut from the crystal at rev-vdW-DF2's lattice (a = 3.954 Å), and is 6.8 Å thick, with its lowest 50% of atoms held. In rev-vdW-DF2's tests of this slab with Cl, CO and an adatom, a finer k-mesh than the energies' moved an energy of adsorption by up to 0.02 eV (1.5%), a wider cell (where the site was the same) by 0.03 eV (1.7%), and more held layers by 0.04 eV (2.7%), where the percentages are of those energies' mean size.", "method": "Plane-wave PAW DFT in our DFT code. rev-vdW-DF2 made the structures and vibrations, from starts that learned potentials proposed, and r²SCAN+rVV10, optB88-vdW and RPBE are single points on those structures. optB88-vdW is close kin to rev-vdW-DF2, so their agreement shows little, and RPBE has no dispersion, so it binds large fragments too weakly. A star marks what is adsorbed. Each fragment is alone in its cell on a clean face, where a film that grows is crowded and rough. Energies are electronic, with no zero-point energy unless they say so. The slab is Pt76, with its lowest 38 atoms held, in a cell of 1.29 nm² by 25 Å, with a dipole correction. Its k-mesh is 2×2 shifted for structures and 3×3 shifted for energies, which are extrapolated from a Gaussian smearing of 0.2 eV. Each energy had a search for lower electronic states. rev-vdW-DF2's also tested for a magnet, and the other methods have spin only where it found one. Wavenumbers are with the slab held still, so by the reduced mass the stretch of a bond to one of its atoms is too low, by up to about half where that atom is much the lighter. Reactants and products are each at their lowest found, and apart, from runs that aren't among those timed here. Atoms count as bonded within 1.22 times the sum of their covalent radii plus 0.1 Å, and hollows of different stacking aren't told apart.", "search": "The learned potential PET-MAD began 18 scans and 40 guesses with the bonds half made, and refined the lowest, which it also tried at 24 other places. Another learned potential climbed from 32 copies of the lowest tops. DFT tried 4 of the lowest paths, and a lower one may exist. Moves between sites and conformers are taken to be faster than the step. One calculator jumped between all these structures, which is the likely cause of any warning on its trajectory's energy.", "known_errors": ["Against 15 barriers of small molecules on Ru, Rh, Ir and NiAl, derived from measurements (three are those of functionals that match molecular beams, one of them RPBE), the mean absolute error was 0.41 eV (46% of the mean size) in rev-vdW-DF2, 0.50 (55%) in r²SCAN+rVV10, 0.35 (39%) in optB88-vdW and 0.16 (18%) in RPBE. On average rev-vdW-DF2 put the 7 from the gas 0.56 eV (77%) too low, the 5 splittings on the surface 0.29 eV (31%) too low and the 3 recombinations 0.28 eV (22%) too high. In rev-vdW-DF2, 29 differences between them of over 0.2 eV (0.87 on average) were 58% off, and 86% had the right sign. So rev-vdW-DF2 missed our pass mark (0.2 eV and 25%, with differences under 50% off and 85% right in sign). RPBE met it. Trends between faces are barely tested. No measured case had a halogen, a precursor or a large ligand, or was on Mo or a silicide.", "A random 162 steps were searched again on PET-MAD alone, about three times as hard and from another seed. In rev-vdW-DF2 its top was over 0.1 eV lower (about 14% of a typical barrier) in 24, and that much higher in 11. Only 10 of the lower ones were converged saddles that lead to the products, and those were at most 0.5 eV lower.", "As a test of the program alone, VASP made r²SCAN+rVV10 single points on the same structures for 1099 steps of smaller fragments without spin. Its barriers differed from our DFT code's by a mean 0.004 eV (0.6% of their mean size), and by at most 0.03."], "outcome": "The top is a saddle that was converged on DFT's forces, with a negative curvature along its mode. DFT relaxations from its two sides gave the structures before and after it. Those could stop at 0.05 eV/Å, so either may be a shelf and no true minimum.", "top_above_the_reactants_eV": {"rev-vdW-DF2": 0.69, "r²SCAN+rVV10": 0.74, "optB88-vdW": 0.67, "RPBE": 0.76, "range": "0.09 eV, 13% of their mean size (0.07 eV without RPBE)"}, "reaction_energy_eV": {"rev-vdW-DF2": -0.24, "r²SCAN+rVV10": -0.34, "optB88-vdW": -0.21, "RPBE": -0.07, "range": "0.27 eV, 126% of their mean size (0.13 eV without RPBE)", "signs": "agree"}, "rates": {"about": "By transition-state theory, at kT/h over the highest in free energy of the top and the two sides, with no tunnelling, diffusion or count of equivalent paths. Where two fragments meet, a constant is per site, and is to be multiplied by both coverages. The adsorbate's atoms vibrate harmonically on a rigid slab, with imaginary modes and those under 50 cm⁻¹ raised to that, which understates the entropy of what is loosely bound.", "°C": [200, 300, 400], "forward": {"rev-vdW-DF2_zero_point_change_to_the_top_eV": -0.04, "rev-vdW-DF2_prefactor_over_the_top_at_300_°C_per_s": "1.6e+13", "log10_rate_constant_per_s": {"rev-vdW-DF2": [6.1, 7.4, 8.3], "r²SCAN+rVV10": [5.6, 7.0, 7.9], "optB88-vdW": [6.4, 7.6, 8.5], "RPBE": [5.4, 6.8, 7.8], "range": [1.0, 0.8, 0.7], "range_without_RPBE": [0.8, 0.6, 0.6]}}, "backward": {"rev-vdW-DF2_zero_point_change_to_the_top_eV": 0.0, "rev-vdW-DF2_prefactor_over_the_top_at_300_°C_per_s": "9.5e+12", "log10_rate_constant_per_s": {"rev-vdW-DF2": [3.0, 4.8, 6.0], "r²SCAN+rVV10": [1.4, 3.4, 4.9], "optB88-vdW": [3.5, 5.2, 6.4], "RPBE": [4.1, 5.7, 6.8], "range": [2.7, 2.3, 1.9], "range_without_RPBE": [2.1, 1.8, 1.5]}}}, "in_rev-vdW-DF2": {"apart": {"CH3C(O)2CHC(CH3)O*": "O to 1 Pt (×3); C to 1 Pt", "acac*": "O to 1 Pt (×2); C to 1 Pt (×2)", "O*": "O to 3 Pt"}, "along_the_path": {"before": {"eV_against_the_top_on_the_structures_mesh": -0.7, "parting_C9–O15_Å": 1.4, "bonded": "O to 1 Pt (×3); C to 1 Pt"}, "top": {"eV_against_the_top_on_the_structures_mesh": 0.0, "parting_C9–O15_Å": 1.88, "bonded": "O to 1 Pt (×2); C to 1 Pt; O to 2 Pt"}, "after": {"eV_against_the_top_on_the_structures_mesh": -0.48, "parting_C9–O15_Å": 2.77, "bonded": "O to 1 Pt (×2); C to 1 Pt; O to 3 Pt"}}, "at_the_top": {"bonds_to_the_slab_Å": {"O6–Pt(s)": [2.16], "C7–Pt(s)": [2.07], "O14–Pt(s)": [2.12], "O15–Pt(s)": [2.0, 2.16]}, "own_bonds_Å": {"C1–C5": 1.5, "C5–O6": 1.25, "C5–C7": 1.49, "C7–C9": 1.53, "C9–C10": 1.51, "C9–O14": 1.29}, "bader_charge_e": -0.8, "bader_charges_e": {"C1": 0.0, "C5": 0.85, "O6": -1.04, "C7": -0.06, "C9": 0.88, "C10": 0.04, "O14": -1.03, "O15": -0.72}, "work_function_eV": {"clean": 5.95, "with_it": 4.86}, "d_band_centre_of_the_bonded_atoms_when_clean_eV": -2.18, "largest_move_of_a_slab_atom_Å": 0.21, "wavenumbers_cm-1": "252i 52 103 121 127 141 192 207 210 226 246 278 327 366 466 489 536 583 611 690 798 870 952 958 984 1004 1069 1120 1173 1235 1326 1337 1342 1399 1413 1420 1425 1530 2935 2947 2982 3000 3022 3052 3063", "structure_Å": "C1 0.00 0.00 3.91; H2 0.96 -0.32 4.33; H3 0.06 1.07 3.64; H4 -0.80 -0.09 4.65; C5 -0.32 -0.76 2.66; O6 0.57 -1.50 2.19; C7 -1.69 -0.61 2.08; H8 -2.14 0.31 2.48; C9 -2.58 -1.79 2.47; C10 -3.21 -1.76 3.84; H11 -2.45 -2.04 4.60; H12 -3.61 -0.77 4.07; H13 -4.02 -2.51 3.88; O14 -2.27 -2.98 2.07; O15 -4.11 -1.22 1.54; Pt(s) 0.68 -1.81 0.05; Pt(s) -1.77 -0.54 0.01; Pt(s) -1.67 -3.40 0.08; Pt(s) -4.48 0.38 0.14; Pt(s) -4.34 -2.46 -0.02"}}, "run_times": ["a search for a fragment's poses with the learned potential PET-MAD (91 atoms): 1,749 s on 16 vCPUs (Intel Xeon).", "a search for a step's saddles with the learned potential PET-MAD (91 atoms): 2,050 s on 16 vCPUs (Intel Xeon).", "rev-vdW-DF2 search for a saddle and its ends in our DFT code, with the learned potential PET-MAD choosing the steps, 2 runs (91 atoms): 1,383 to 1,501 s each on 16 vCPUs (Intel Xeon).", "rev-vdW-DF2 relaxation of a slab in our DFT code (76 atoms): 85 s on 16 vCPUs (Intel Xeon).", "rev-vdW-DF2 single point on a slab in our DFT code, with a search for lower electronic states, 3 runs (76 to 91 atoms): 26 to 529 s each on 16 vCPUs (AMD EPYC).", "r²SCAN+rVV10 single point on a slab in our DFT code, with a search for lower electronic states, 2 runs (76 to 91 atoms): 201 to 435 s each on 16 vCPUs (AMD EPYC, Intel Xeon).", "optB88-vdW single point on a slab in our DFT code, with a search for lower electronic states, 2 runs (76 to 91 atoms): 106 to 130 s each on 16 vCPUs (AMD EPYC).", "RPBE single point on a slab in our DFT code, with a search for lower electronic states, 2 runs (76 to 91 atoms): 61 to 88 s each on 16 vCPUs (AMD EPYC, Intel Xeon).", "searches for saddles and their ends with a learned potential, and not DFT (91 atoms): 22 s on one shared H100.", "rev-vdW-DF2 force constants of an adsorbate by finite differences in our DFT code, 3 runs (91 atoms): 841 to 1,253 s each on 16 vCPUs (AMD EPYC, Intel Xeon)."]}